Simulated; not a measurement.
{"material": "amorphous Si₆₄Ca₂₃Zr₁₃ oxynitride with 44% N", "family": "silicate glasses and oxynitrides", "design": {"base": "Si", "second": "Ca", "second_percent": 23, "third": "Zr", "third_percent": 13, "fourth": null, "fourth_percent": 0, "nitrogen": 44}, "nominal_atomic_percent": {"Ca": 9.38, "N": 26.05, "O": 33.15, "Si": 26.11, "Zr": 5.3}, "method": "One cell of this glass, which learned potentials quenched from the melt and DFT then relaxed. One cell's values scatter about the glass's. Springs kept the hot anions from pairing. So fast a quench leaves more disorder than a real glass has, and the composition may really crystallise or unmix. VASP then calculated the cells in r²SCAN+rVV10 at one k-point, without spin. A cell counts as relaxed if no force is over 0.15 eV/Å. A learned potential proposes how the ions follow a strain or a field, and directions in which it slides are pinned. That can leave one cell's modulus a fifth too high. The moduli are Voigt's averages, an upper bound. Neighbours are counted within 1.32 times the cation's usual distance to its three nearest anions, and their means are over the cations. The mean bond length averages each kind of bond's median. The formation energy is from the elements' crystals and molecules, whose runs had their own cutoff and k-meshes, with no correction. The electrons' responses are plain r²SCAN's. The spectrum is of independent electrons on a finer mesh, with the empty bands raised by HSE06's shift. Tauc's line is fitted where α is 30,000 to 200,000 per cm, and no gap is given where it ends well below the cells' lowest transitions. The index is at 633 nm, from ε∞ in a finite field, with that spectrum's dispersion.", "check_against_measurements": {"summary": "Against measurements on dense films and bulk glasses of oxides and oxynitrides, this method's mean error, and its root-mean-square error in a change, were: density 1% low and 5% (45 cases); Young's modulus 18% low and 21% (29 cases); index 1% high and 3% (34 cases); dielectric constant κ 3% low and 37% (76 cases); Tauc gap 13% low and 23% (31 cases, and 1 with no value). Over amorphous materials of all sorts, they were 1% high and 2% for 50 bond lengths, and 1% high and 13% for 53 coordination numbers. No formation energy or thermal conductivity was compared.", "properties": {"density": {"bar": "met", "least_change_taken_as_resolved": "12%"}, "Young's modulus": {"bar": "missed, with an error in a change of 21% (23% among films), against a bar of 11% and 64% for predicting no change", "least_change_taken_as_resolved": "26%"}, "refractive index": {"bar": "missed, with an error in a change of 4.1% among films, against a bar of 3.5% and 19% for predicting no change", "least_change_taken_as_resolved": "7%"}, "dielectric constant κ": {"bar": "missed, with an error in a change of 37% (45% among films), against a bar of 15% and 90% for predicting no change", "least_change_taken_as_resolved": "45%"}, "Tauc gap": {"bar": "missed, with an error in a change of 23%, against a bar of 9% and 39% for predicting no change", "least_change_taken_as_resolved": "26%"}, "mean bond length": {"bar": "missed, with an error in a change of 2.7% among films, against a bar of 2% and 22% for predicting no change", "least_change_taken_as_resolved": "4%"}, "mean coordination number": {"bar": "missed, with an error in a change of 13% (15% among films), against a bar of 10% and 69% for predicting no change", "least_change_taken_as_resolved": "17%"}}}, "atoms_in_the_cell": {"Ca": 9, "N": 26, "O": 32, "Si": 25, "Zr": 6}, "density_g_per_cm3": 3.311, "youngs_modulus_gpa": 115.205, "mean_coordination": 4.7, "mean_bond_length_angstrom": 1.987, "formation_energy_ev_per_atom": -2.299, "bulk_modulus_gpa": 103.5, "shear_modulus_gpa": 43.821, "failures": [], "structure_from_the_learned_potential": {"cubic_cell_side_angstrom": 10.785, "positions_angstrom": {"Ca": [[1.318, 6.202, 3.958], [7.784, 9.896, 2.7], [2.36, 3.374, 5.251], [1.683, 10.511, 2.911], [1.726, 2.809, 0.187], [5.433, 2.875, 3.019], [7.366, 5.673, 8.069], [3.88, 7.157, 7.415], [4.905, 8.355, 1.256]], "N": [[7.877, 6.092, 1.914], [8.339, 3.776, 0.482], [5.749, 0.624, 1.872], [10.008, 9.013, 9.925], [3.772, 6.933, 10.166], [5.167, 5.273, 2.029], [7.867, 2.031, 8.369], [8.695, 1.662, 5.735], [6.566, 10.778, 9.843], [0.525, 1.344, 4.47], [6.997, 5.393, 4.376], [5.19, 1.293, 7.762], [9.202, 10.191, 4.773], [9.525, 3.789, 7.625], [9.131, 7.41, 4.017], [5.83, 7.691, 3.344], [2.341, 10.157, 5.456], [1.751, 8.848, 0.503], [10.339, 10.208, 1.789], [7.627, 10.307, 7.377], [8.85, 1.556, 2.857], [1.981, 10.443, 8.991], [2.258, 1.534, 6.775], [7.194, 7.955, 5.711], [5.096, 9.101, 6.426], [10.642, 0.069, 7.003]], "O": [[4.803, 3.999, 8.8], [5.972, 10.128, 4.239], [10.773, 6.059, 8.124], [0.032, 4.206, 10.153], [3.769, 9.677, 2.771], [5.057, 2.054, 10.474], [0.7, 8.405, 4.554], [2.95, 2.262, 9.121], [8.966, 0.948, 0.019], [10.656, 2.359, 1.309], [7.203, 8.711, 0.836], [9.099, 6.164, 10.142], [3.218, 4.321, 0.767], [9.848, 8.373, 6.601], [0.649, 4.91, 5.764], [3.011, 7.324, 5.104], [7.059, 3.784, 6.481], [10.292, 5.306, 2.715], [4.254, 1.166, 4.171], [8.916, 5.888, 6.264], [1.061, 6.494, 10.405], [0.49, 1.872, 9.129], [2.693, 4.498, 3.348], [4.819, 3.75, 5.001], [1.785, 8.12, 7.164], [6.907, 7.981, 8.47], [2.136, 0.722, 0.853], [2.657, 6.65, 1.831], [5.511, 5.799, 6.702], [6.644, 5.701, 10.251], [10.279, 7.62, 1.548], [4.168, 10.202, 10.721]], "Si": [[10.642, 5.714, 9.704], [5.948, 4.664, 5.649], [9.62, 1.126, 4.338], [9.759, 0.933, 1.425], [6.367, 6.152, 2.919], [8.315, 2.829, 6.933], [8.048, 6.609, 5.101], [10.744, 8.976, 0.686], [1.816, 1.264, 8.421], [6.722, 8.839, 7.088], [2.338, 7.231, 0.255], [7.976, 5.415, 0.33], [6.765, 0.762, 8.347], [2.499, 10.31, 10.624], [3.443, 5.198, 2.139], [4.851, 10.773, 3.141], [1.124, 0.58, 5.883], [4.562, 2.393, 8.924], [9.395, 6.68, 2.498], [2.054, 8.501, 5.588], [5.821, 8.535, 4.801], [5.419, 0.521, 0.205], [10.282, 5.089, 6.87], [9.904, 8.641, 5.01], [8.985, 0.07, 6.411]], "Zr": [[4.128, 0.317, 6.129], [7.885, 9.186, 9.925], [9.311, 3.573, 2.179], [4.719, 5.169, 10.44], [0.33, 9.174, 8.168], [9.471, 2.624, 9.629]]}}, "structure_relaxed_by_dft": {"cubic_cell_side_angstrom": 10.763, "positions_angstrom": {"Ca": [[1.309, 6.172, 3.971], [7.707, 9.864, 2.755], [2.357, 3.299, 5.195], [1.671, 10.493, 2.91], [1.707, 2.815, 0.191], [5.231, 2.896, 2.899], [7.339, 5.602, 8.063], [3.886, 7.121, 7.442], [4.906, 8.339, 1.243]], "N": [[7.875, 6.099, 1.908], [8.276, 3.772, 0.463], [5.734, 0.598, 1.876], [10.018, 8.977, 9.907], [3.758, 6.916, 10.147], [5.153, 5.35, 2.018], [7.85, 2.019, 8.348], [8.706, 1.652, 5.734], [6.529, 10.738, 9.808], [0.537, 1.326, 4.457], [6.98, 5.415, 4.364], [5.176, 1.288, 7.731], [9.183, 10.169, 4.763], [9.476, 3.801, 7.642], [9.135, 7.39, 4.018], [5.888, 7.765, 3.333], [2.378, 10.134, 5.453], [1.758, 8.844, 0.506], [10.301, 10.16, 1.808], [7.621, 10.276, 7.37], [8.832, 1.543, 2.843], [1.996, 10.433, 8.972], [2.28, 1.532, 6.755], [7.181, 7.953, 5.708], [5.088, 9.055, 6.469], [10.65, 0.059, 6.993]], "O": [[4.826, 4.001, 8.759], [5.786, 10.173, 4.342], [0.016, 6.05, 8.097], [0.033, 4.198, 10.135], [3.729, 9.63, 2.728], [5.061, 2.061, 10.454], [0.728, 8.391, 4.55], [2.95, 2.281, 9.115], [8.916, 0.873, 10.762], [10.578, 2.336, 1.235], [7.214, 8.72, 0.86], [9.078, 6.154, 10.101], [3.246, 4.287, 0.793], [9.845, 8.37, 6.596], [0.654, 4.876, 5.759], [3.05, 7.304, 5.073], [7.048, 3.773, 6.448], [10.263, 5.252, 2.742], [4.097, 1.207, 4.065], [8.902, 5.875, 6.256], [1.051, 6.503, 10.371], [0.495, 1.868, 9.106], [2.699, 4.495, 3.339], [4.826, 3.728, 4.938], [1.82, 8.087, 7.147], [6.931, 7.941, 8.483], [2.134, 0.74, 0.867], [2.611, 6.641, 1.829], [5.499, 5.782, 6.672], [6.616, 5.743, 10.24], [10.318, 7.567, 1.561], [4.159, 10.185, 10.703]], "Si": [[10.62, 5.706, 9.676], [5.943, 4.651, 5.603], [9.606, 1.114, 4.322], [9.711, 0.898, 1.414], [6.373, 6.193, 2.914], [8.297, 2.819, 6.918], [8.034, 6.612, 5.1], [10.734, 8.942, 0.697], [1.832, 1.272, 8.393], [6.726, 8.797, 7.108], [2.325, 7.232, 0.253], [7.952, 5.426, 0.324], [6.747, 0.755, 8.325], [2.494, 10.303, 10.607], [3.439, 5.226, 2.136], [4.762, 0.007, 3.112], [1.147, 0.575, 5.876], [4.562, 2.395, 8.895], [9.398, 6.655, 2.504], [2.092, 8.483, 5.572], [5.78, 8.522, 4.838], [5.414, 0.517, 0.201], [10.258, 5.075, 6.863], [9.901, 8.625, 4.998], [8.993, 0.057, 6.416]], "Zr": [[4.189, 0.282, 6.071], [7.898, 9.191, 9.928], [9.242, 3.56, 2.172], [4.707, 5.162, 10.41], [0.371, 9.145, 8.164], [9.45, 2.592, 9.624]]}}, "run_times": ["melt and quench on the learned potential PET-MAD-S 1.6 (with VASP's single points, to correct its pressure), 6 runs (98 to 101 atoms): 5,344 to 6,973 s each on 4 vCPUs (AMD EPYC).", "r²SCAN+rVV10 relaxation in VASP, 6 runs (98 to 101 atoms): 351 to 824 s each on 16 vCPUs (AMD EPYC, Intel Xeon).", "r²SCAN response to a field in VASP, 4 runs (98 to 101 atoms): 1,060 to 2,500 s each on 16 vCPUs (AMD EPYC, Intel Xeon).", "r²SCAN+rVV10 force constants in VASP, 4 runs (98 to 101 atoms): 576 to 639 s each on 16 vCPUs (AMD EPYC, Intel Xeon).", "r²SCAN+rVV10 elastic constants in VASP, 6 runs (98 to 101 atoms): 654 to 1,136 s each on 16 vCPUs (AMD EPYC, Intel Xeon).", "HSE06 levels in VASP, 4 runs (98 to 101 atoms): 172 to 240 s each on 16 vCPUs (AMD EPYC).", "r²SCAN optical spectrum in VASP, 4 runs (98 to 101 atoms): 541 to 774 s each on 16 vCPUs (AMD EPYC, Intel Xeon)."]}